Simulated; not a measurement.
{"formula": "Y2HfN3", "space_group": "P-3m1", "property": "electron–phonon coupling and superconductivity", "method": {"name": "Harmonic phonons and their coupling to the electrons by linear response in r²SCAN, without spin–orbit coupling, and then the isotropic Eliashberg equations, with an assumed μ* of 0.13, the conventional value (arXiv:cond-mat/9604124), which we take at the phonons' root mean square energy", "program": "dft", "known_error": "In our tests on 39 superconductors it gave 0.3 to 5.5 times the measured transition temperature, and typically 1.3 times, on 20 its λ was typically 1.5 times the value inferred from experiment, and a few metals that hardly superconduct, or don't, got transitions of up to 12 K."}, "notes": ["The mesh of phonons stands for a supercell 14 Å wide. The electrons' smearing of 0.4 eV, with which the phonons were calculated, can hide a weak charge-density wave. For the sums over the Fermi surface, the phonons and their coupling were interpolated onto a much denser mesh.", "Our own script gets the gap at 0 K, which is Δ and not 2Δ, from the isotropic transition by Mitrović's fit, the coherence length from that gap, and the penetration depth from λ and the plasma energy, as means over directions for a crystal without defects."], "caution": "Some of these results are doubtful; see the notes after them.", "structure": {"cell": {"a": 3.346, "c": 8.304}, "sites": [["Y", "2d", "1/3", "2/3", 0.3306], ["Hf", "1a", 0, 0, 0], ["N", "1b", 0, 0, 0.5], ["N", "2d", "1/3", "2/3", 0.8531]], "relaxed_in": "r²SCAN", "starting_structure": "a calculated one from the Open Quantum Materials Database"}, "values": {"electron_phonon_coupling_lambda": 0.38, "lambda_by_the_element_that_moves": {"Y": 0.11, "Hf": 0.06, "N": 0.2}, "three_lowest_branches_share_of_lambda_percent": 16, "most_strongly_coupled_share_of_the_zone_that_gives_half_of_lambda_percent": 39, "superconducting_temperature_K": 0.4, "superconducting_temperature_at_other_mu_star_K": {"0.10": 1.1, "0.16": 0.11}, "superconducting_temperature_anisotropic_K": 0.43, "superconducting_temperature_by_mcmillans_formula_K": 0.49, "superconducting_temperature_by_allen_and_dynes_formula_K": 0.5, "superconducting_gap_meV": 0.061, "london_penetration_depth_nm": 45, "coherence_length_nm": 2200, "sommerfeld_coefficient_with_phonon_enhancement_mJ_per_K2_per_mol_of_formula_units": 3.5, "states_of_both_spins_at_fermi_level_per_eV_per_atom": 0.18, "plasma_energy_eV": 5.2, "root_mean_square_fermi_speed_1e6_m_per_s": 0.88, "coupling_weighted_logarithmic_mean_phonon_energy_meV": 35, "coupling_weighted_root_mean_square_phonon_energy_meV": 44, "lambda_times_mean_square_phonon_energy_meV2": 740, "phonon_energy_below_which_half_of_lambda_lies_meV": 50, "highest_phonon_energy_meV": 71}, "ground_state": {"method": "r²SCAN", "program": "dft", "energy_above_hull_meV_per_atom": 9, "magnetic_order": "none"}, "notes_on_the_results": {"notes": ["The anisotropic transition temperature is from equations that let the gap vary over the Fermi surface, and follow the density of states away from the Fermi level. At a quarter of that temperature, the middle 90% of the states at the Fermi level have gaps of 0.050 to 0.077 meV, a spread of 42% of their mean. With a transition under 1 K, that spread is unsure, and isn't among the values.", "With an eighth of the points on the mesh for the Fermi surface, λ comes out 1% lower, and the transition within 0.1 K. The full mesh's density of states is within 3% of the converged one. The phonons' own mesh wasn't refined. At q = (0, 0, 0.5) and q = (0.5, 0, 0.5) in the reciprocal axes of the cell that is given, where a distortion would double the primitive cell, the phonons are merely interpolated, so an instability there could be missed."]}, "run_times": {"this_property": ["r²SCAN single point, 2 runs (6 atoms): 5 s (144 k-points) and 12 s (1,125 k-points) on 4 vCPUs (AMD EPYC).", "r²SCAN relaxation (6 atoms, 605 k-points, 2 steps): 11 s on 4 vCPUs (AMD EPYC).", "r²SCAN DFPT electron–phonon coupling with its ground state, Boltzmann resistivity and Eliashberg equations (6 atoms, 288 k-points, 36-point q-mesh, 7,776-point fine k- and q-mesh): 32 min on 60 vCPUs (Intel Xeon).", "Together these used 32 vCPU-hours."]}}